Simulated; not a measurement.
{"formula": "AgPO4", "space_group": "C2/c", "property": "infrared spectrum", "method": {"name": "r²SCAN, from the harmonic vibrations at Γ and the Born charges", "program": "dft", "known_error": "In our tests of r²SCAN on 200 measured infrared and Raman lines of 41 crystals, half of the frequencies were within 1.6% and nine in ten within 7%, soft ones worst, but no intensity was compared with a measurement."}, "notes": ["By symmetry, the optical modes are 7Ag + 8Bg, seen in Raman spectra alone; and 9Au + 9Bu, seen in infrared spectra alone.", "Only a few kinds of bond are examined in naming a mode's motion, so it may also stretch others.", "The lines are at their harmonic, transverse frequencies. Stability away from Γ wasn't calculated. Intensities are areas, averaged over directions and for a mole of the formula as it's written. A relative one has the largest as 100, and is null where symmetry forbids the line. Brackets give the direction of the field that is absorbed. Only the main shares of the kinetic energy are given.", "The remaining notes are on the crystal's structure and ground state.", "In our tests on oxides and fluorides of Cu or Ag that is beyond divalent, the gap in r²SCAN was typically 45 to 65% narrower than HSE06's, which may itself be too wide."], "caution": "The crystal's structure or ground state is in some doubt; see the notes after the results.", "values": {"infrared_active_lines": 18, "strongest_line_cm-1": 950, "its_intensity_km_per_mol": 2047, "total_intensity_km_per_mol": 6185, "highest_polar_longitudinal_frequency_cm-1": 1095, "lines": [{"frequency_cm-1": 110, "symmetry": "Bu (⊥ b)", "relative_intensity": 0, "raman_active": false, "kinetic_energy": "Ag 81%, O 16%"}, {"frequency_cm-1": 126, "symmetry": "Au (∥ b)", "relative_intensity": 0, "raman_active": false, "kinetic_energy": "Ag 71%, O 23%"}, {"frequency_cm-1": 134, "symmetry": "Bg", "relative_intensity": null, "raman_active": true, "kinetic_energy": "O 85%"}, {"frequency_cm-1": 151, "symmetry": "Ag", "relative_intensity": null, "raman_active": true, "kinetic_energy": "O 71%, P 29%", "motion": "shifts PO₄ groups"}, {"frequency_cm-1": 159, "symmetry": "Au (∥ b)", "relative_intensity": 0, "raman_active": false, "kinetic_energy": "Ag 78%, O 21%"}, {"frequency_cm-1": 198, "symmetry": "Bg", "relative_intensity": null, "raman_active": true, "kinetic_energy": "O 96%", "motion": "turns PO₄ groups"}, {"frequency_cm-1": 206, "symmetry": "Bu (⊥ b)", "relative_intensity": 2, "raman_active": false, "kinetic_energy": "O 87%", "motion": "turns PO₄ groups"}, {"frequency_cm-1": 226, "symmetry": "Bu (⊥ b)", "relative_intensity": 0, "raman_active": false, "kinetic_energy": "O 86%", "motion": "turns PO₄ groups"}, {"frequency_cm-1": 263, "symmetry": "Au (∥ b)", "relative_intensity": 6, "raman_active": false, "kinetic_energy": "Ag 55%, O 41%"}, {"frequency_cm-1": 267, "symmetry": "Bg", "relative_intensity": null, "raman_active": true, "kinetic_energy": "O 61%, P 39%", "motion": "shifts PO₄ groups"}, {"frequency_cm-1": 308, "symmetry": "Ag", "relative_intensity": null, "raman_active": true, "kinetic_energy": "O 100%", "motion": "bends PO₄ groups"}, {"frequency_cm-1": 322, "symmetry": "Bg", "relative_intensity": null, "raman_active": true, "kinetic_energy": "O 77%, P 23%"}, {"frequency_cm-1": 325, "symmetry": "Au (∥ b)", "relative_intensity": 0, "raman_active": false, "kinetic_energy": "O 97%", "motion": "bends PO₄ groups"}, {"frequency_cm-1": 347, "symmetry": "Bu (⊥ b)", "relative_intensity": 5, "raman_active": false, "kinetic_energy": "Ag 38%, O 33%, P 28%"}, {"frequency_cm-1": 365, "symmetry": "Ag", "relative_intensity": null, "raman_active": true, "kinetic_energy": "O 90%", "motion": "turns PO₄ groups"}, {"frequency_cm-1": 392, "symmetry": "Bu (⊥ b)", "relative_intensity": 10, "raman_active": false, "kinetic_energy": "O 39%, Ag 34%, P 27%"}, {"frequency_cm-1": 414, "symmetry": "Au (∥ b)", "relative_intensity": 1, "raman_active": false, "kinetic_energy": "O 64%, P 24%"}, {"frequency_cm-1": 476, "symmetry": "Ag", "relative_intensity": null, "raman_active": true, "kinetic_energy": "O 85%", "motion": "bends PO₄ groups"}, {"frequency_cm-1": 518, "symmetry": "Au (∥ b)", "relative_intensity": 2, "raman_active": false, "kinetic_energy": "O 79%, Ag 16%"}, {"frequency_cm-1": 561, "symmetry": "Ag", "relative_intensity": null, "raman_active": true, "kinetic_energy": "O 88%", "motion": "bends PO₄ groups"}, {"frequency_cm-1": 571, "symmetry": "Bg", "relative_intensity": null, "raman_active": true, "kinetic_energy": "O 84%, P 16%", "motion": "bends PO₄ groups"}, {"frequency_cm-1": 589, "symmetry": "Bu (⊥ b)", "relative_intensity": 7, "raman_active": false, "kinetic_energy": "O 76%, P 17%", "motion": "bends PO₄ groups"}, {"frequency_cm-1": 596, "symmetry": "Bg", "relative_intensity": null, "raman_active": true, "kinetic_energy": "O 77%, P 23%", "motion": "bends PO₄ groups"}, {"frequency_cm-1": 625, "symmetry": "Au (∥ b)", "relative_intensity": 0, "raman_active": false, "kinetic_energy": "O 80%", "motion": "bends PO₄ groups"}, {"frequency_cm-1": 646, "symmetry": "Bu (⊥ b)", "relative_intensity": 19, "raman_active": false, "kinetic_energy": "O 72%, P 20%", "motion": "bends PO₄ groups"}, {"frequency_cm-1": 927, "symmetry": "Au (∥ b)", "relative_intensity": 58, "raman_active": false, "kinetic_energy": "O 70%, P 30%", "motion": "stretches P–O antisymmetrically"}, {"frequency_cm-1": 927, "symmetry": "Ag", "relative_intensity": null, "raman_active": true, "kinetic_energy": "O 99%", "motion": "stretches P–O symmetrically"}, {"frequency_cm-1": 948, "symmetry": "Au (∥ b)", "relative_intensity": 15, "raman_active": false, "kinetic_energy": "O 94%", "motion": "stretches P–O"}, {"frequency_cm-1": 950, "symmetry": "Bu (⊥ b)", "relative_intensity": 100, "raman_active": false, "kinetic_energy": "O 63%, P 37%", "motion": "stretches P–O antisymmetrically"}, {"frequency_cm-1": 959, "symmetry": "Ag", "relative_intensity": null, "raman_active": true, "kinetic_energy": "O 67%, P 33%", "motion": "stretches P–O antisymmetrically"}, {"frequency_cm-1": 994, "symmetry": "Bu (⊥ b)", "relative_intensity": 77, "raman_active": false, "kinetic_energy": "O 64%, P 36%", "motion": "stretches P–O antisymmetrically"}, {"frequency_cm-1": 1016, "symmetry": "Bg", "relative_intensity": null, "raman_active": true, "kinetic_energy": "O 60%, P 40%", "motion": "stretches P–O antisymmetrically"}, {"frequency_cm-1": 1058, "symmetry": "Bg", "relative_intensity": null, "raman_active": true, "kinetic_energy": "O 60%, P 40%", "motion": "stretches P–O antisymmetrically"}]}, "structure": {"cell": {"a": 7.785, "b": 5.652, "c": 7.56, "beta": 97.63}, "sites": [["Ag", "4c", 0.25, 0.25, 0], ["P", "4e", 0, 0.0847, 0.25], ["O", "8f", 0.0176, 0.2373, 0.0835], ["O", "8f", 0.1692, 0.0601, 0.782]], "relaxed_in": "r²SCAN", "starting_structure": "a calculated one from the Alexandria database"}, "ground_state": {"method": "r²SCAN", "program": "dft", "energy_above_hull_meV_per_atom": 47, "magnetic_order": "none"}, "notes_on_the_results": {"notes": ["The Born charges, as means over directions and each element's atoms, are 2.48 for Ag, 4.46 for P and −1.73 for O. A line's dipole needn't follow from the mean Born charges, since their principal values run from 1.02 to 3.69 for Ag and from −3.47 to −0.61 for O.", "The remaining notes are on the crystal's structure and ground state.", "Learned potentials relaxed some other structures of this formula and put them higher, and DFT didn't calculate them, so one may still be lower."]}, "run_times": {"this_property": ["r²SCAN DFPT Γ-point phonons, permittivity and Born charges with their ground state (12 atoms, 128 k-points, further k-points of its own for the field's response): 34 s on 16 vCPUs (Intel Xeon)."]}}